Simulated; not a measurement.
{"formula": "Al2GeO4F2", "space_group": "Pnma", "property": "lattice thermal conductivity", "of": {"temperature_K": 600}, "method": {"name": "the phonons' Boltzmann equation with three-phonon, four-phonon and isotope scattering, and wave-like tunnelling between branches, on forces from r²SCAN", "program": "The DFT code, phono3py 4.13 and FourPhonon 1.3, with our own scripts for the force constants", "known_error": "In our test of r²SCAN near 300 K on 44 crystals that are bonded in three dimensions, it lay typically 13% above single crystals' measured values and 50% above polycrystals', and one in ten was off by a factor of 2."}, "notes": ["The conductivity is a mean over directions, for the perfect lattice as it is at 0 K, whether or not that survives to this temperature.", "The force constants were fitted to the forces in 40 randomly displaced supercells, with Born charges found by perturbation theory with r²SCAN.", "The strongest bonds set the cubic forces' share, which says little of a loosely held atom.", "The carriers' medians are weighted by the heat that each mode carries, and that of the free path needn't be the product of the other two. These medians follow whichever modes still carry the heat, so more scattering can raise them.", "Branches are counted from the lowest at each wavevector.", "The phonons' mesh has 175 wavevectors, and a listed mode's share of the heat is that of all its equivalent wavevectors together. The modes nearest Γ also stand for the longer waves that the mesh misses, so their shares, and those of the lowest frequencies, depend on the mesh.", "Tunnelling between branches is in the conductivity, and is left out of the shares of the heat and of the medians.", "The grains' walls are taken to scatter every phonon. The values by axis within one grain have the bulk crystal's tunnelling.", "An element's sites are numbered in the order in which the structure lists them.", "Wavevectors q are in the reciprocal axes of the conventional cell.", "The remaining notes are on the crystal's structure and ground state.", "The gap in r²SCAN is typically 20 to 30% too narrow, by our tests."], "values": {"conductivity_W_per_m_K": 9.5, "conductivity_by_axis_W_per_m_K": {"a": 9.6, "b": 9.3, "c": 9.6}, "isotopically_pure_conductivity_W_per_m_K": 9.6, "conductivity_in_100_nm_grains_W_per_m_K": 6.7, "conductivity_by_axis_within_one_100_nm_grain_W_per_m_K": {"a": 6.6, "b": 6.8, "c": 6.9}, "frequency_below_which_heat_is_carried_in_100_nm_grains_cm-1": {"50%": 113, "90%": 343}, "percent_of_heat_by_the_lowest_three_branches_in_100_nm_grains": 60, "lattice_thermal_diffusivity_mm2_per_s": 2.6, "isochoric_heat_capacity_MJ_per_m3_K": 3.65, "heat_carriers": {"median_free_path_nm": 33, "median_speed_km_per_s": 4.3, "median_lifetime_ps": 7.2, "percent_of_heat_capacity_that_carries_half_the_heat": 0.7}, "frequency_below_which_heat_is_carried_cm-1": {"50%": 97, "90%": 265}, "percent_of_heat_by_frequency_cm-1": {"0 to 100": 54, "100 to 150": 25, "150 to 200": 7, "200 to 250": 4, "250 to 300": 2, "300 to 350": 2, "350 to 400": 2, "over 400": 5}, "percent_of_heat_by_branch": {"1": 27, "2": 22, "3": 23, "4": 4, "5": 5, "6": 1, "7 to 108": 19}, "modes_that_carry_the_most_heat": [{"branch": 3, "at": "q = (1/5, 0, 0)", "equivalent_wavevectors": 2, "frequency_cm-1": 62, "speed_km_per_s": 8.1, "lifetime_ps": 28, "percent_of_heat": 4.3}, {"branch": 3, "at": "q = (0, 0, 1/7)", "equivalent_wavevectors": 2, "frequency_cm-1": 73, "speed_km_per_s": 7.0, "lifetime_ps": 17, "percent_of_heat": 3.0}, {"branch": 1, "at": "q = (1/5, 0, 1/7)", "equivalent_wavevectors": 4, "frequency_cm-1": 52, "speed_km_per_s": 4.2, "lifetime_ps": 32, "percent_of_heat": 2.9}, {"branch": 3, "at": "q = (0, 1/5, 0)", "equivalent_wavevectors": 2, "frequency_cm-1": 62, "speed_km_per_s": 7.7, "lifetime_ps": 17, "percent_of_heat": 2.6}, {"branch": 3, "at": "q = (1/5, 1/5, 0)", "equivalent_wavevectors": 4, "frequency_cm-1": 85, "speed_km_per_s": 7.5, "lifetime_ps": 10, "percent_of_heat": 2.5}, {"branch": 2, "at": "q = (1/5, 1/5, 0)", "equivalent_wavevectors": 4, "frequency_cm-1": 54, "speed_km_per_s": 4.9, "lifetime_ps": 24, "percent_of_heat": 2.5}, {"branch": 1, "at": "q = (1/5, 1/5, 1/7)", "equivalent_wavevectors": 8, "frequency_cm-1": 63, "speed_km_per_s": 4.2, "lifetime_ps": 16, "percent_of_heat": 2.5}, {"branch": 2, "at": "q = (1/5, 1/5, 1/7)", "equivalent_wavevectors": 8, "frequency_cm-1": 73, "speed_km_per_s": 4.8, "lifetime_ps": 10, "percent_of_heat": 2.1}], "heat_capacity_weighted_anharmonic_linewidth_percent_of_frequency": 1.7, "cubic_forces_at_classical_thermal_displacements_percent_of_harmonic": 18, "four_phonon_percent_of_heat_carrying_phonons_scattering": 5, "tunnelling_percent_of_conductivity": 11}, "structure": {"cell": {"a": 8.988, "b": 8.529, "c": 4.758}, "sites": [["Al", "8d", 0.131, 0.082, 0.093], ["Ge", "4c", 0.4399, 0.25, 0.9003], ["O", "4c", 0.0345, 0.25, 0.2786], ["O", "4c", 0.2462, 0.25, 0.9563], ["O", "8d", 0.0088, 0.5838, 0.2063], ["F", "8d", 0.249, 0.5534, 0.8959]], "relaxed_in": "r²SCAN", "starting_structure": "a measured one from the Crystallography Open Database"}, "ground_state": {"method": "r²SCAN", "program": "dft", "energy_above_hull_meV_per_atom": 0, "magnetic_order": "none"}, "notes_on_the_results": {"notes": ["The conductivity would be 5% higher without four-phonon scattering, and unchanged in the relaxation-time approximation.", "Our own correction for the longest sound waves, which phono3py's mesh samples poorly, gives 14% of the conductivity.", "Tunnelling isn't calculated again for the mean values without four-phonon scattering, with one isotope of each element and in grains, but is held at 1.0 W/(m K).", "By the fitted force constants, the lowest optical mode at Γ is 139 cm⁻¹, with 73% of its kinetic energy on F, 12% on Al and 10% on O; and the lowest mode of the waves that double the cell, at q = (1/2, 0, 0), is 87 cm⁻¹, moving the atoms mostly along b, with 33% of its kinetic energy on Ge, 27% on O (14% on O3), 23% on Al and 16% on F.", "A separate calculation of its harmonic spectrum, by frozen waves, found no imaginary mode at its own wavevectors."]}, "run_times": {"this_property": ["Drawing of randomly displaced supercells: 3 s on 4 vCPUs (Intel Xeon).", "r²SCAN single point, 44 runs: from 8 s (108 atoms, 3 k-points) to 35 s (180 atoms, 4 k-points) on 16 vCPUs (AMD EPYC), summing to 13 min.", "r²SCAN DFPT permittivity and Born charges with their ground state (36 atoms, 24 k-points, further k-points of its own for the field's response): 22 s on 16 vCPUs (AMD EPYC).", "phono3py and FourPhonon, phonon Boltzmann transport with three-phonon scattering and randomly sampled four-phonon processes, after a fit of force constants to given forces (36 atoms, 175 three-phonon q-points): 5.3 min on 16 vCPUs (AMD EPYC).", "Together these used 5.0 vCPU-hours."]}}